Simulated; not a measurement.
{"formula": "NaAgPbF6", "space_group": "P4_2nm", "property": "refractive index and optical absorption", "method": {"name": "r²SCAN by independent particles, moved to HSE06's gap, without excitons, local fields, phonons or spin–orbit coupling", "program": "dft", "known_error": "In our tests on 54 crystals with direct gaps over 1.2 eV, it missed the refractive index measured below the gap by 3% on average, while Abbe numbers were about a quarter too high, and absorption near the edge was often only half the measured."}, "notes": ["The onsets share the error of HSE06's gap. In our tests on 80 compounds of Cu or Ag, HSE06 missed the measured gap by 0.35 eV on average, and was usually too narrow.", "In our tests on five halides of Tl or Pb, HSE06's gap with the coupling was 0.4 to 1.0 eV narrower than the measured one.", "The remaining notes are on the crystal's structure and ground state.", "r²SCAN puts Cu's and Ag's filled d levels too high, so such a compound's gap is typically 1 to 2 eV too narrow, and can close."], "caution": "Some of these results are doubtful; see the notes after them.", "structure": {"cell": {"a": 5.215, "c": 10.57}, "sites": [["Na", "2a", 0, 0, 0], ["Ag", "2a", 0, 0, 0.3304], ["Pb", "2a", 0, 0, 0.6643], ["F", "4c", 0.1836, 0.1836, 0.8156], ["F", "4c", 0.1945, 0.1945, 0.5208], ["F", "4c", 0.2171, 0.2171, 0.1584]], "relaxed_in": "r²SCAN", "starting_structure": "a calculated one from the Alexandria database"}, "values": {"refractive_index_at_long_wavelengths": 1.66, "electronic_permittivity": 2.76, "refractive_index_at_589_nm": 1.83, "refractive_index_at_589_nm_by_polarisation": {"across c": 1.87, "along c": 1.74}, "birefringence_at_long_wavelengths": 0.046, "birefringence_at_589_nm": 0.13, "abbe_number": null, "onset_of_direct_absorption_at_1_per_μm_eV": 2.3, "onset_above_band_gap_eV": 0.26, "onset_of_direct_absorption_at_10_per_μm_eV": 2.77, "direct_absorption_at_589_nm_per_μm": 0, "efficiency_of_an_ideal_solar_cell_0.5_μm_thick_by_direct_absorption_percent": 14.7}, "ground_state": {"method": "r²SCAN", "program": "dft", "energy_above_hull_meV_per_atom": 20, "magnetic_order": "none"}, "notes_on_the_results": {"notes": ["Every transition is moved up by 1.25 eV, which makes the least direct gap 2.21 eV, as in HSE06. The band gap in HSE06 is 2.04 eV, and without phonons nothing is absorbed between the two.", "The transition across r²SCAN's least direct gap, at Γ, is weak: its Kane energy 2|p|²/m is 0.02 eV, as a mean over polarisations (0.00 across c and 0.07 along c). No transition at that point up to 3.0 eV higher has a mean Kane energy of 1 eV.", "The polarisations' onsets lie close together: their spread, from where one reaches 1 per μm to where all do, is 0.06 eV.", "Up to 9 eV, the mean ε₂, smoothed by 0.1 eV, has peaks of 3.0 at 3.1 eV, 1.3 at 6.5 eV and 3.0 at 8.5 eV.", "The mean index rises by 0.2297 from 656 to 486 nm, for an Abbe number of 3.6, which doesn't count, since the crystal absorbs at or near those wavelengths.", "Sunlight (AM1.5G) offers 13.7 mA/cm² above the band gap of 2.04 eV, of which a film 500 nm thick on a mirror, with no reflection at its front, absorbs 9.2 by direct transitions. With only the radiative loss of a perfect absorber with that gap, a film's efficiency would be 14.7%. That is as uncertain as the absorption near the edge.", "The shift exceeds the gap that it corrects, so the strength of the absorption near the edge is uncertain. If p, d or f levels of Pb form a band edge, spin–orbit coupling mixes them, which can brighten a weak or forbidden transition, though not one that parity forbids."]}, "run_times": {"this_property": ["HSE06 single point with band energies (18 atoms, 75 k-points, bands at 7 k-points): 19 s on 16 vCPUs (AMD EPYC).", "r²SCAN single point with independent-particle optics (18 atoms, 128 k-points, 144 bands, k·p interpolation between the k-points): 51 s on 4 vCPUs (AMD EPYC).", "r²SCAN single point with independent-particle optics (18 atoms, 128 k-points, 1 k-point for the optics, 25 empty bands): 25 s on 4 vCPUs (AMD EPYC).", "Together these used 10 vCPU-minutes."]}}